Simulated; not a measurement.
{"formula": "Cu12As4S13", "space_group": "I-43m", "property": "shifts of the vibrations at Γ with pressure", "method": {"name": "harmonic modes at Γ, from force constants by displacements in r²SCAN, in cells with 2% less and more volume, with the shape and atoms relaxed, in the same magnetic order", "program": "The DFT code, with our own scripts for the modes and their slopes", "known_error": "In our only test on a metal, Sb, the slope was nearly twice the measured one, while in 14 insulators without moments, half of 62 measured slopes, all under 10 cm⁻¹ per GPa, were met within 0.4."}, "notes": ["A Grüneisen parameter is −d ln ν/d ln V, and a slope is that times the frequency over the bulk modulus, both at zero pressure and 0 K.", "Under 50 cm⁻¹ neither a Grüneisen parameter nor a slope counts as a value, since a small error in the forces can change them much.", "In our tests, two codes' Grüneisen parameters differed by up to 0.15 for lines above 170 cm⁻¹, and mostly by up to 0.4 for those from 90 to 150, and none under 90 was compared. For a line near 90 cm⁻¹ that pressure softens fast, they were −5.9 and −4.4.", "In our tests on 20 non-magnetic metals in r²SCAN, 1.5 times the k-points along each axis changed the highest line's Grüneisen parameter by 3% or less in 18, and by 10 and 14% in the other two.", "The k-points can move a metal's low modes far: in our tests a denser mesh raised one by half in one metal, and made a large imaginary one real in another.", "Wavevectors q are in the reciprocal axes of the conventional cell."], "caution": "Some of these results are doubtful; see the notes after them.", "structure": {"cell": {"a": 10.147}, "sites": [["Cu", "12d", 0.25, 0.5, 0], ["Cu", "12e", 0.2218, 0, 0], ["As", "8c", 0.2366, 0.2366, 0.2366], ["S", "2a", 0, 0, 0], ["S", "24g", 0.1199, 0.1199, 0.6399]], "relaxed_in": "r²SCAN", "starting_structure": "a calculated one from the Materials Project"}, "values": {"highest_mode_slope_cm-1_per_GPa": 4.5, "highest_mode_gruneisen_parameter": 0.84, "least_gruneisen_parameter_of_modes_from_50_cm-1": -1.0, "modes": [{"frequency_cm-1": 6, "symmetry": "T2", "allowed_in": "Raman and infrared", "gruneisen_parameter": null, "slope_cm-1_per_GPa": null, "kinetic_energy_and_motion": "Cu 93%"}, {"frequency_cm-1": 39, "symmetry": "T1", "allowed_in": "neither Raman nor infrared", "gruneisen_parameter": null, "slope_cm-1_per_GPa": null, "kinetic_energy_and_motion": "Cu 99%"}, {"frequency_cm-1": 44, "symmetry": "T2", "allowed_in": "Raman and infrared", "gruneisen_parameter": null, "slope_cm-1_per_GPa": null, "kinetic_energy_and_motion": "Cu 71%, S 22%"}, {"frequency_cm-1": 59, "symmetry": "A2", "allowed_in": "neither Raman nor infrared", "gruneisen_parameter": -1.0, "slope_cm-1_per_GPa": -0.8, "kinetic_energy_and_motion": "Cu 75%, S 25%"}, {"frequency_cm-1": 60, "symmetry": "T1", "allowed_in": "neither Raman nor infrared", "gruneisen_parameter": -0.5, "slope_cm-1_per_GPa": -0.5, "kinetic_energy_and_motion": "Cu 38%, As 38%, S 24%"}, {"frequency_cm-1": 81, "symmetry": "T2", "allowed_in": "Raman and infrared", "gruneisen_parameter": 0.1, "slope_cm-1_per_GPa": 0.1, "kinetic_energy_and_motion": "Cu 52%, As 28%, S 19%"}, {"frequency_cm-1": 87, "symmetry": "E", "allowed_in": "Raman", "gruneisen_parameter": 0.6, "slope_cm-1_per_GPa": 0.7, "kinetic_energy_and_motion": "Cu 72%, S 17%"}, {"frequency_cm-1": 91, "symmetry": "T1", "allowed_in": "neither Raman nor infrared", "gruneisen_parameter": 0.1, "slope_cm-1_per_GPa": 0.1, "kinetic_energy_and_motion": "Cu 83%, S 17%"}, {"frequency_cm-1": 97, "symmetry": "T2", "allowed_in": "Raman and infrared", "gruneisen_parameter": 0.6, "slope_cm-1_per_GPa": 0.8, "kinetic_energy_and_motion": "Cu 76%"}, {"frequency_cm-1": 107, "symmetry": "T1", "allowed_in": "neither Raman nor infrared", "gruneisen_parameter": 1.1, "slope_cm-1_per_GPa": 1.6, "kinetic_energy_and_motion": "Cu 73%"}, {"frequency_cm-1": 111, "symmetry": "E", "allowed_in": "Raman", "gruneisen_parameter": 1.0, "slope_cm-1_per_GPa": 1.5, "kinetic_energy_and_motion": "As 54%, Cu 30%, S 16%"}, {"frequency_cm-1": 127, "symmetry": "T2", "allowed_in": "Raman and infrared", "gruneisen_parameter": 1.2, "slope_cm-1_per_GPa": 2.2, "kinetic_energy_and_motion": "Cu 72%, As 20%"}, {"frequency_cm-1": 131, "symmetry": "A1", "allowed_in": "Raman", "gruneisen_parameter": 1.1, "slope_cm-1_per_GPa": 2.1, "kinetic_energy_and_motion": "As 46%, Cu 38%, S 16%"}, {"frequency_cm-1": 159, "symmetry": "T1", "allowed_in": "neither Raman nor infrared", "gruneisen_parameter": 1.4, "slope_cm-1_per_GPa": 3.1, "kinetic_energy_and_motion": "Cu 65%, As 24%"}, {"frequency_cm-1": 162, "symmetry": "T2", "allowed_in": "Raman and infrared", "gruneisen_parameter": 1.6, "slope_cm-1_per_GPa": 3.6, "kinetic_energy_and_motion": "Cu 59%, As 32%"}, {"frequency_cm-1": 174, "symmetry": "E", "allowed_in": "Raman", "gruneisen_parameter": 2.14, "slope_cm-1_per_GPa": 5.2, "kinetic_energy_and_motion": "Cu 76%, As 18%"}, {"frequency_cm-1": 179, "symmetry": "T2", "allowed_in": "Raman and infrared", "gruneisen_parameter": 1.29, "slope_cm-1_per_GPa": 3.2, "kinetic_energy_and_motion": "Cu 58%, As 37%"}, {"frequency_cm-1": 189, "symmetry": "A1", "allowed_in": "Raman", "gruneisen_parameter": 1.47, "slope_cm-1_per_GPa": 3.9, "kinetic_energy_and_motion": "Cu 54%, As 40%"}, {"frequency_cm-1": 238, "symmetry": "A2", "allowed_in": "neither Raman nor infrared", "gruneisen_parameter": 2.47, "slope_cm-1_per_GPa": 8.2, "kinetic_energy_and_motion": "S 75%, Cu 25%; stretches Cu–S"}, {"frequency_cm-1": 264, "symmetry": "T2", "allowed_in": "Raman and infrared", "gruneisen_parameter": 1.96, "slope_cm-1_per_GPa": 7.2, "kinetic_energy_and_motion": "S 76%, Cu 18%; stretches Cu–S"}, {"frequency_cm-1": 267, "symmetry": "T1", "allowed_in": "neither Raman nor infrared", "gruneisen_parameter": 2.05, "slope_cm-1_per_GPa": 7.6, "kinetic_energy_and_motion": "S 84%, Cu 15%; stretches Cu–S"}, {"frequency_cm-1": 267, "symmetry": "E", "allowed_in": "Raman", "gruneisen_parameter": 1.88, "slope_cm-1_per_GPa": 7.0, "kinetic_energy_and_motion": "S 83%, Cu 16%; stretches Cu–S"}, {"frequency_cm-1": 289, "symmetry": "T1", "allowed_in": "neither Raman nor infrared", "gruneisen_parameter": 1.67, "slope_cm-1_per_GPa": 6.8, "kinetic_energy_and_motion": "S 87%; stretches Cu–S"}, {"frequency_cm-1": 293, "symmetry": "T2", "allowed_in": "Raman and infrared", "gruneisen_parameter": 1.71, "slope_cm-1_per_GPa": 7.0, "kinetic_energy_and_motion": "S 85%; stretches Cu–S"}, {"frequency_cm-1": 299, "symmetry": "T1", "allowed_in": "neither Raman nor infrared", "gruneisen_parameter": 1.5, "slope_cm-1_per_GPa": 6.2, "kinetic_energy_and_motion": "S 83%; stretches Cu–S"}, {"frequency_cm-1": 307, "symmetry": "T2", "allowed_in": "Raman and infrared", "gruneisen_parameter": 2.12, "slope_cm-1_per_GPa": 9.1, "kinetic_energy_and_motion": "S 80%, Cu 18%; stretches Cu–S"}, {"frequency_cm-1": 316, "symmetry": "E", "allowed_in": "Raman", "gruneisen_parameter": 1.47, "slope_cm-1_per_GPa": 6.5, "kinetic_energy_and_motion": "S 94%; stretches Cu–S"}, {"frequency_cm-1": 320, "symmetry": "A1", "allowed_in": "Raman", "gruneisen_parameter": 1.43, "slope_cm-1_per_GPa": 6.4, "kinetic_energy_and_motion": "S 94%; stretches Cu–S"}, {"frequency_cm-1": 325, "symmetry": "T2", "allowed_in": "Raman and infrared", "gruneisen_parameter": 1.58, "slope_cm-1_per_GPa": 7.2, "kinetic_energy_and_motion": "S 91%; stretches Cu–S"}, {"frequency_cm-1": 325, "symmetry": "T1", "allowed_in": "neither Raman nor infrared", "gruneisen_parameter": 1.32, "slope_cm-1_per_GPa": 6.0, "kinetic_energy_and_motion": "S 80%; stretches As–S and Cu–S"}, {"frequency_cm-1": 341, "symmetry": "T2", "allowed_in": "Raman and infrared", "gruneisen_parameter": 1.27, "slope_cm-1_per_GPa": 6.1, "kinetic_energy_and_motion": "S 78%; stretches Cu–S and As–S"}, {"frequency_cm-1": 364, "symmetry": "E", "allowed_in": "Raman", "gruneisen_parameter": 0.96, "slope_cm-1_per_GPa": 4.9, "kinetic_energy_and_motion": "S 85%; stretches As–S"}, {"frequency_cm-1": 365, "symmetry": "T2", "allowed_in": "Raman and infrared", "gruneisen_parameter": 0.84, "slope_cm-1_per_GPa": 4.3, "kinetic_energy_and_motion": "S 82%; stretches As–S and Cu–S"}, {"frequency_cm-1": 381, "symmetry": "A1", "allowed_in": "Raman", "gruneisen_parameter": 0.84, "slope_cm-1_per_GPa": 4.5, "kinetic_energy_and_motion": "S 85%; stretches As–S"}], "bulk_modulus_GPa": 71}, "ground_state": {"method": "r²SCAN", "program": "dft", "energy_above_hull_meV_per_atom": 15, "magnetic_order": "ferromagnetic", "kind_of_order_is_decided_in_this_method": false}, "notes_on_the_results": {"notes": ["The line at 6 cm⁻¹ would turn imaginary within the range of volume, so its slope holds only close to the relaxed crystal.", "If it's really a metal, free electrons largely hide the infrared lines.", "The lowest frequency is too near zero to tell whether the crystal would distort, since for such a vibration a real one under 20 cm⁻¹ can't be told from an imaginary one.", "Its harmonic spectrum, by frozen waves, leaves it unsettled whether any mode is imaginary. The lowest came out at 21i cm⁻¹ at q = (2/3, 0, 0).", "The remaining notes are on the crystal's structure and ground state.", "The magnetic order is undecided, since the lowest states are too close to rank with confidence. DFT often gives a metal weak moments that the real one lacks, so this one's may not be real.", "The ground state's Fermi level lies about 0.3 eV below a gap of about 1.3 eV, with 2 holes between them for every 29 atoms."]}, "run_times": {"this_property": ["r²SCAN relaxation in a fixed cell, 3 runs (29 atoms, 6×6×6 k-mesh, spin-polarised): from 89 s (3 steps) to 2.6 min (4 steps) on 16 vCPUs (AMD EPYC), summing to 6.1 min.", "r²SCAN finite-difference Γ-point phonons with their ground state, 3 runs (29 atoms, 6×6×6 k-mesh, spin-polarised): 1.9 to 2.8 h each on 16 vCPUs (Intel Xeon), summing to 6.5 h.", "Together these used 106 vCPU-hours."]}}